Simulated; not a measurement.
{"formula": "(NH4)2Co(H2P2O7)2·2H2O", "space_group": "P-1", "property": "relaxed structure and formation energy", "method": {"name": "r²SCAN+U+rVV10 (U = 2.3 eV on Co)", "program": "dft", "known_error": "On molecular and organic crystals with hydrogen in our tests, none with a Hubbard U, it put 14 formation energies 0.1 eV per atom below their measured enthalpies, and made volumes 5% too small, on average. Its competing phases and elements may have used any of our builds. Put on one zero, their energies agreed within 0.13 meV per atom in nine of ten, but about one magnetic run in fifty ended in another state."}, "notes": ["The hull is built from a list of measured and predicted phases of these elements, in the same method. Most of those were relaxed by a learned potential and then loosely by DFT, which in a few left the potential's cell as it was.", "The energies of the metals with a U, and of O₂, F₂ and Cl₂, each have a shift that is fitted to measured formation enthalpies.", "The formation energy leaves out zero-point energy, which matters with so much hydrogen, and in our tests those of compounds rich in N–H bonds lay 0.06 to 0.19 eV per atom below their measured enthalpies.", "A label such as H1 counts that element's sites, in the structure's order.", "The formation energy is relative to N₂ molecules, H₂ molecules, Co's fitted energy, black P (measured enthalpies usually start from red P or else from white P, which lies higher) and O₂'s fitted energy.", "Our list of phases has no other structure of this formula, so none was compared.", "In our tests on oxides, the gap in r²SCAN with a U missed measured ones by 0.5 eV on average, and was about as often too wide as too narrow.", "r²SCAN+U+rVV10 can choose the wrong magnetic order, or give one to a crystal that really has none."], "caution": "Some of these results are doubtful; see the notes after them.", "structure": {"cell": {"a": 6.951, "b": 7.195, "c": 7.746, "alpha": 79.55, "beta": 68.82, "gamma": 87.37}, "sites": [["N", "2i", 0.4229, 0.7887, 0.1951], ["H", "2i", 0.1066, 0.2096, 0.6613], ["H", "2i", 0.1237, 0.3427, 0.7997], ["H", "2i", 0.2476, 0.4755, 0.0411], ["H", "2i", 0.3235, 0.8946, 0.1762], ["H", "2i", 0.3633, 0.6608, 0.1951], ["H", "2i", 0.4411, 0.7843, 0.322], ["H", "2i", 0.4045, 0.2193, 0.4386], ["H", "2i", 0.4357, 0.1851, 0.9118], ["Co", "1a", 0, 0, 0], ["P", "2i", 0.146, 0.2341, 0.2718], ["P", "2i", 0.27, 0.7138, 0.7347], ["O", "2i", 0.0503, 0.2333, 0.7908], ["O", "2i", 0.0962, 0.7316, 0.6401], ["O", "2i", 0.1864, 0.1111, 0.124], ["O", "2i", 0.2095, 0.1572, 0.4359], ["O", "2i", 0.2454, 0.5171, 0.8501], ["O", "2i", 0.2532, 0.432, 0.1745], ["O", "2i", 0.262, 0.8735, 0.8369], ["O", "2i", 0.4648, 0.7303, 0.5503]], "relaxed_in": "r²SCAN+U+rVV10 (U = 2.3 eV on Co)", "before_relaxation": {"source": "a measured one from the Crystallography Open Database", "space_group": "P-1", "cell": {"a": 7.067, "b": 7.368, "c": 7.852, "alpha": 81.23, "beta": 70.68, "gamma": 88.54}, "sites": [["N", "2i", 0.418, 0.7914, 0.2012], ["H", "2i", 0.101, 0.207, 0.6699], ["H", "2i", 0.12, 0.31, 0.791], ["H", "2i", 0.233, 0.466, 0.057], ["H", "2i", 0.337, 0.88, 0.175], ["H", "2i", 0.374, 0.68, 0.194], ["H", "2i", 0.421, 0.792, 0.3145], ["H", "2i", 0.438, 0.23, 0.428], ["H", "2i", 0.4576, 0.187, 0.879], ["Co", "1a", 0, 0, 0], ["P", "2i", 0.1543, 0.2428, 0.2582], ["P", "2i", 0.259, 0.7117, 0.7428], ["O", "2i", 0.0602, 0.2164, 0.7815], ["O", "2i", 0.0836, 0.7331, 0.6526], ["O", "2i", 0.1916, 0.1186, 0.1155], ["O", "2i", 0.2243, 0.1754, 0.4176], ["O", "2i", 0.2456, 0.5173, 0.8417], ["O", "2i", 0.2468, 0.4382, 0.1667], ["O", "2i", 0.2489, 0.8585, 0.8583], ["O", "2i", 0.4429, 0.7397, 0.5638]]}}, "values": {"formation_energy_eV_per_atom": -1.494, "energy_above_hull_meV_per_atom": 1, "band_gap_eV": 3.99, "gap_is_direct": true, "least_direct_gap_eV": 3.99, "density_g_per_cm3": 2.26, "volume_Å3_per_atom": 9.11, "magnetic_order": "ferromagnetic", "kind_of_order_is_decided_in_this_method": false, "net_moment_μB_per_formula_unit": 3.0, "dimensions_of_bonding": 0, "is_polar": false, "nearest_neighbours_Å": {"H–O": 0.98, "N–H": 1.03, "P–O": 1.5, "Co–O": 2.06}, "neighbours": {"N": "4 H at 1.03 Å", "H1 and H2": "1 O at 0.98 Å, facing 1 O at 1.72 to 1.74 Å (O–H···O 171 to 177°)", "H3 and H7": "1 O at 1.03 to 1.04 Å, facing 1 O at 1.45 to 1.46 Å (O–H···O 174 to 175°)", "H4, H5, H6 and H8": "1 N at 1.03 Å, facing 1 O at 1.81 to 1.92 Å (N–H···O 169 to 175°)", "Co": "6 O (2 at 2.06, 2 at 2.08 and 2 at 2.12 Å) [CoO₆ octahedron, angles 87 to 93°]", "P1 and P2": "4 O at 1.50 to 1.61 Å", "O1": "2 H at 0.98 Å (109° apart) and 1 Co at 2.06 Å", "O2": "2 P at 1.60 and 1.61 Å (130° apart)", "O3 and O7": "1 P at 1.50 to 1.51 Å and 1 Co at 2.08 to 2.12 Å (P–O–Co 127 to 134°)", "O4 and O5": "1 H at 1.45 to 1.46 Å (bonded to another atom) and 1 P at 1.50 to 1.51 Å", "O6 and O8": "1 H at 1.03 to 1.04 Å and 1 P at 1.56 to 1.57 Å"}, "lowest_mixture_of_other_formulas": [{"formula": "NH4H2PO4", "space_group": "Fdd2", "share_of_atoms": 0.615, "formation_energy_eV_per_atom": -1.314, "structure_is_from": "the Materials Project"}, {"formula": "CoH2P2O7", "space_group": "C2/c", "share_of_atoms": 0.205, "formation_energy_eV_per_atom": -1.952, "structure_is_by_analogy": true}, {"formula": "Co(H2PO4)2·2H2O", "space_group": "P2_1/c", "share_of_atoms": 0.179, "formation_energy_eV_per_atom": -1.596, "structure_is_from": "the Materials Project"}], "energy_above_that_mixture_meV_per_atom": 1}, "measured": ["Measured at 301 K: a = 7.067 Å, b = 7.368 Å, c = 7.852 Å, α = 81.23°, β = 70.68° and γ = 88.54° (Essehli et al., Acta Crystallographica E, 2005; COD 2205613). The relaxed volume is 6.8% smaller. In the measured cell, the relaxed fractional coordinates put every atom but H within 0.19 Å of its measured place, and every H within 0.27 Å. A measured place of H is often rough, above all where it was found with X-rays, which hardly see H and put it too near the atom that it is bonded to.", "Measured: volume 9.77 Å³/atom (301 K, diffraction)."], "notes_on_the_results": {"notes": ["DFT reaches this structure both by itself and after a learned potential has taken the relaxation's first steps. No distortion of lower symmetry was looked for, except any that an order of spins or orbitals brings, so the crystal may be unstable against one.", "The lowest orders that were compared lie within 1 meV per magnetic atom of each other, so in this method the crystal would order only below about 10 K, if at all, unless other pairs of spins couple more strongly.", "Its volume ends 7% smaller than in the measured structure from which it began. The calculation leaves out thermal and zero-point expansion.", "Through its 6 O, Co shares corners with 4 P. Through its 4 O, each P shares corners with 1 Co and 1 P (P–O–P 130°). That count leaves out N.", "The strongest bonds, judged by their lengths, form separate CoH₈P₄O₁₆ and NH₄ groups, and the shortest contact between those is H–O at 1.45 Å. That joins two of one kind of part, and not parts of different kinds. Between atoms other than H it is O–O at 2.48 Å.", "The relaxed crystal is itself among the listed phases, one from the Materials Project, and the Materials Project or the COD lists a sample in its space group.", "The magnetic order is undecided, since the lowest states are too close to rank with confidence.", "Occupations of the d shells' natural orbitals, out of 1 for each spin, with U = 2.3 eV on Co: Co, majority 1.00 × 3, 0.99 × 2 and minority 1.00 × 2, 0.11, 0.09, 0.04.", "The electrons with a U may settle in several states, and this is the lowest that a search found in this cell.", "The band gap is direct, at the zone-boundary point k = (0.5, 0.5, 0.5). Both edges of the gap belong to the minority spin. The valence bands are as high at the zone-boundary point k = (0, 0.5, 0.5), to within 0.01 eV. Here k is in the reciprocal axes of the conventional cell."]}, "run_times": {"relaxation_and_ground_state": ["The learned potential PET-OMat, first guess at the structure, which DFT may not use (39 atoms): 15 s on 4 vCPUs (Intel Xeon).", "r²SCAN+U+rVV10 single point, 21 runs: from 7 s (39 atoms, 3×3×3 k-mesh, light settings) to 44 s (78 atoms, 12 k-points, spin-polarised, light settings) on 16 vCPUs (AMD EPYC), summing to 8.0 min.", "r²SCAN+U+rVV10 search for the lowest filling of the orbitals, 3 runs (39 atoms, 8 k-points, spin-polarised, light settings): 73 s to 2.6 min each on 16 vCPUs (AMD EPYC), summing to 5.1 min.", "r²SCAN+U+rVV10 relaxation, 6 runs (spin-polarised): from 42 s (39 atoms, 36 k-points, 2 steps) to 3.0 min (78 atoms, 60 k-points, 2 steps) on 16 vCPUs (AMD EPYC), summing to 9.2 min.", "r²SCAN+U+rVV10 single point with band energies, 2 runs (39 atoms, 120 k-points, spin-polarised): 32 s (bands at 29 k-points) and 78 s (bands at 124 k-points) on 16 vCPUs (AMD EPYC).", "Together these used 6.4 vCPU-hours."]}}